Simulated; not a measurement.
{"formula": "ScTi2ZnN", "space_group": "P4/mmm", "property": "plasma frequency and Fermi velocity", "method": {"name": "r²SCAN", "program": "The DFT code and BoltzTraP2 26.3.1", "known_error": "In our tests on 28 metals, its plasma frequencies missed the measured ones by 13% in the median and were mostly too high, most of all in the magnets Fe and FeSn, at 1.7 and 2.6 times the measured."}, "notes": ["BoltzTraP2 interpolated the bands from 147 irreducible k-points. The sums over the Fermi surface are at 300 K, without spin–orbit coupling. The plasma frequency is Drude's, unscreened. All electrons are taken to have one mean free path λ, which isn't calculated. Correlations that make electrons heavier are left out.", "These are the figures of the magnetic order that is given, and can change much with that order."], "caution": "The crystal's structure or ground state is in some doubt; see the notes after the results.", "values": {"plasma_frequency_eV": 3.0, "rms_fermi_velocity_1e5_m_per_s": 3.28, "resistivity_times_mean_free_path_1e-16_ohm_m2": 18.6, "lowest_plasma_frequency_eV": 2.44, "highest_plasma_frequency_eV": 3.24, "resistivity_times_mean_free_path_along_best_axis_1e-16_ohm_m2": 15.5, "resistivity_times_mean_free_path_along_worst_axis_1e-16_ohm_m2": 31.6}, "structure": {"cell": {"a": 4.11, "c": 4.338}, "sites": [["Sc", "1a", 0, 0, 0], ["Ti", "2e", 0, 0.5, 0.5], ["Zn", "1c", 0.5, 0.5, 0], ["N", "1b", 0, 0, 0.5]], "relaxed_in": "r²SCAN", "starting_structure": "a calculated one from the Alexandria database"}, "ground_state": {"method": "r²SCAN", "program": "dft", "energy_above_hull_meV_per_atom": 45, "magnetic_order": "antiferromagnetic"}, "notes_on_the_results": {"notes": ["The plasma frequency is 3.24 eV in the ab plane and 2.44 along c, with a root mean square of 3.00. On their own k-mesh, these sums have 0.47 states per eV and atom at the Fermi level.", "The resistivity times λ is 15.5 × 10⁻¹⁶ Ω m² in the ab plane and 31.6 along c, with a harmonic mean of 18.6.", "The remaining notes are on the crystal's structure and ground state.", "Only some starts reach its moments, and DFT often gives such a metal moments that the real one lacks, so this one's may not be real."]}, "run_times": {"this_property": ["r²SCAN single point with band energies, 3 runs (10 atoms, 576 k-points, spin-polarised): from 14 s (bands at 60 k-points) to 29 s (bands at 320 k-points) on 16 vCPUs (AMD EPYC), summing to 62 s.", "BoltzTraP2, band interpolation and Boltzmann transport, 2 runs (10 atoms, 8 bands): 3 s (147 irreducible k-points) and 4 s (60 irreducible k-points) on 4 vCPUs (AMD EPYC).", "Together these used 17 vCPU-minutes."]}}